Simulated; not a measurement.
{"formula": "TlHBr2", "space_group": "I4/mcm", "property": "refractive index and optical absorption", "method": {"name": "r²SCAN+rVV10 by independent particles, moved to HSE06's gap, without excitons, local fields, phonons or spin–orbit coupling", "program": "dft", "known_error": "In our tests on 54 crystals with direct gaps over 1.2 eV, it missed the refractive index measured below the gap by 3% on average, while Abbe numbers were about a quarter too high, and absorption near the edge was often only half the measured."}, "notes": ["If p, d or f levels of Tl form a band edge, spin–orbit coupling mixes them, which can brighten a weak or forbidden transition, though not one that parity forbids, and can shrink the spread between polarisations.", "The onsets share the error of HSE06's gap. In our tests on ten halides of Tl or Pb, HSE06 without spin–orbit coupling missed the measured gap by 0.3 eV on average, either way.", "In our tests on five halides of Tl or Pb, HSE06's gap with the coupling was 0.4 to 1.0 eV narrower than the measured one.", "Coordinates of k are in the reciprocal axes of the conventional cell.", "The remaining notes are on the crystal's structure and ground state.", "Without spin–orbit coupling, the gap in r²SCAN+rVV10 of a halide of Tl or Pb is typically about 10% too narrow.", "With spin–orbit coupling a gap in r²SCAN+rVV10 is usually too narrow, so it needn't be nearer the real one than the gap without."], "caution": "Some of these results are doubtful; see the notes after them.", "structure": {"cell": {"a": 7.434, "c": 7.763}, "sites": [["Tl", "4a", 0, 0, 0.25], ["H", "4d", 0, 0.5, 0], ["Br", "8h", 0.1617, 0.6617, 0]], "relaxed_in": "r²SCAN+rVV10", "starting_structure": "a calculated one, made by putting other elements into a structure from the Materials Project or the Crystallography Open Database and relaxing it with the learned potential PET-OMat"}, "values": {"refractive_index_at_long_wavelengths": 2.11, "electronic_permittivity": 4.45, "refractive_index_at_589_nm": 2.2, "refractive_index_at_589_nm_by_polarisation": {"across c": 2.25, "along c": 2.09}, "birefringence_at_long_wavelengths": 0.145, "birefringence_at_589_nm": 0.156, "abbe_number": 18, "onset_of_direct_absorption_at_1_per_μm_eV": 3.61, "onset_above_band_gap_eV": 0.86, "onset_of_direct_absorption_at_10_per_μm_eV": 4.38, "direct_absorption_at_589_nm_per_μm": 0, "efficiency_of_an_ideal_solar_cell_0.5_μm_thick_by_direct_absorption_percent": 0.7}, "ground_state": {"method": "r²SCAN+rVV10", "program": "dft", "energy_above_hull_meV_per_atom": 0, "magnetic_order": "none"}, "notes_on_the_results": {"notes": ["Every transition is moved up by 0.34 eV, which makes the least direct gap 2.76 eV, as in HSE06. That is also its band gap.", "The transition across r²SCAN+rVV10's least direct gap, at the zone-boundary point k = (0, 0, 1), is forbidden or nearly so: its Kane energy 2|p|²/m is under 0.01 eV. The first transition at that point whose mean Kane energy is 1 eV or more lies 0.77 eV higher.", "Direct absorption that is under 1 per μm, but can still matter in a thick piece, begins at the least direct gap of 2.76 eV.", "Some polarisation reaches 1 per μm at 3.54 eV, and at 3.95 eV all of them do, a spread of 0.41 eV. By axis, it is first reached at 3.95 eV across c and 3.54 eV along c.", "Up to 10 eV, the mean ε₂, smoothed by 0.1 eV, has peaks of 8.3 at 5.7 eV, 8.4 at 7.1 eV, 8.4 at 7.6 eV and 2.4 at 9.1 eV.", "Sunlight (AM1.5G) offers 3.5 mA/cm² above the band gap of 2.76 eV, of which a film 500 nm thick on a mirror, with no reflection at its front, absorbs 0.3. With only the radiative loss of a perfect absorber with that gap, a film's efficiency would be 0.7%.", "Spin–orbit coupling, which is left out, narrows the least direct gap by 0.25 eV, and may move the onsets by as much. The Abbe number would be lower, with the edge so near to blue light."]}, "run_times": {"this_property": ["HSE06 single point with band energies (8 atoms, 45 k-points, bands at 2 k-points): 8 s on 16 vCPUs (Intel Xeon).", "r²SCAN+rVV10 single point with independent-particle optics (8 atoms, 72 k-points, 36-point k-mesh for the optics, 67 bands, k·p interpolation between the k-points): 49 s on 4 vCPUs (AMD EPYC).", "r²SCAN+rVV10 single point with independent-particle optics (8 atoms, 72 k-points, 1 k-point for the optics, 15 empty bands): 8 s on 4 vCPUs (AMD EPYC).", "Together these used 5.9 vCPU-minutes."]}}